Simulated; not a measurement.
{"formula": "YSc5Ni2", "space_group": "Cmcm", "property": "altermagnetism and spin splitting", "method": {"name": "r²SCAN", "program": "dft", "known_error": "Its classing of a given order agreed with a second analysis for all 137 antiferromagnets in our tests, so it is as sure as the calculated order and structure."}, "caution": "The crystal's structure or ground state is in some doubt; see the notes after the results.", "values": {"is_altermagnet": false, "largest_spin_moment_within_a_sphere_μB": 0.21, "best_other_order_less_best_altermagnet_meV_per_magnetic_atom": -12}, "structure": {"cell": {"a": 3.466, "b": 12.042, "c": 16.801}, "sites": [["Y", "4c", 0, 0.1432, 0.25], ["Sc", "4c", 0, 0.8766, 0.25], ["Sc", "8f", 0, 0.1607, 0.0494], ["Sc", "8f", 0, 0.436, 0.097], ["Ni", "8f", 0, 0.2347, 0.6263]], "relaxed_in": "r²SCAN", "starting_structure": "a calculated one from the Alexandria database"}, "ground_state": {"method": "r²SCAN", "program": "dft", "energy_above_hull_meV_per_atom": 93, "magnetic_order": "antiferromagnetic"}, "notes_on_the_results": {"notes": ["In the calculated order, spins are parallel out to 5.14 Å, and opposed in all of the Sc3–Sc3 pairs at 5.80 Å and in none at 6.20 Å. An element's sites are numbered as they come in the structure. The real crystal's pattern can be another.", "It isn't an altermagnet, since a translation takes one spin's atoms to the other's, which makes the two spins' bands the same at every k-point. Of the orders that were searched, the best altermagnet lies 12 meV per magnetic atom higher. That compares the best order of each sort on the structure and k-points of the search's rougher runs, and so leaves out what each gains by relaxing. The two oppose about the same shares of the near pairs of spins, so a list of orders by those shares may show them as one.", "The remaining notes are on the crystal's structure and ground state.", "Only some starts reach its moments, and DFT often gives such a metal moments that the real one lacks, so this one's may not be real."]}}